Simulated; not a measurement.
{"formula": "Cu2CdGeSe2S2", "space_group": "Fmm2", "property": "point defect", "of": {"defect": "F on S's site"}, "method": {"name": "DD-RSH-CAM supercell at one k-point, with the atoms held where r²SCAN left them after a search in PBEsol, and corrected for its size", "program": "VASP 6.6.1, with our DFT code for the band gap and the permittivities, our DFT code for the step to the valence-band top, and pydefect 0.10.1 for the correction", "known_error": "Seventeen donors' levels were 0.19 eV from measured ones on average, but the six deeper than 0.1 eV were 0.4 off and the worst 1.7. Any check of this hybrid's levels against measurement, here or in the notes, used r²SCAN's step from the supercell's highest filled level to the valence-band top. None was repeated with the hybrid's own step, which is used here. That step is calculated in our DFT code, and is taken to be the same in VASP."}, "notes": ["Those differ slightly, which adds to the error of any difference between the runs, and can by itself fail a check.", "Only the nearest neighbours are listed, so longer bonds may be left out.", "The remaining notes are on the crystal's structure and ground state.", "r²SCAN puts Cu's and Ag's filled d levels too high, so such a compound's gap is typically 0.6 to 1.1 eV too narrow, and can close."], "caution": "Some of these results are doubtful; see the notes after them.", "values": {"host_band_gap_eV": 1.6, "stable_charges": [1, -1], "transition_levels": [{"charges": "+1/-1", "above_valence_band_eV": 1.36, "below_conduction_band_eV": 0.23}]}, "structure": {"cell": {"a": 7.944, "b": 7.976, "c": 10.792}, "sites": [["Cu", "8b", 0.25, 0.25, 0], ["Cd", "4a", 0, 0, 0.228], ["Ge", "4a", 0, 0, 0.7329], ["Se", "8c", 0, 0.2324, 0.8714], ["S", "8d", 0.2248, 0, 0.6024]], "relaxed_in": "r²SCAN", "starting_structure": "a calculated one from the Open Quantum Materials Database"}, "ground_state": {"method": "r²SCAN", "program": "our DFT code", "energy_above_hull_meV_per_atom": 16, "magnetic_order": "none"}, "notes_on_the_results": {"notes": ["Charges from +1 to −1 were calculated, in a supercell of 48 atoms whose images lie 10.4 Å apart. There, at one mean-value k-point, away from Γ, VASP relaxed eleven defect structures with PBEsol, and then, with r²SCAN, the best at each charge that the defect held. A relaxation stops, often at its first step in the second functional, once it is predicted to gain under 4 meV more in the first or 8 meV in the second, and that gain is counted. One that runs out of steps may have up to 50 meV left. The size correction (after Kumagai and Oba) uses a static permittivity of 11.3 to 11.8 by axis, from our DFT code's perturbation theory with r²SCAN. That functional gives this crystal a direct gap of only 0.48 eV, so the permittivity is a rough one, from a coarse k-mesh that avoids the points of high symmetry.", "VASP then ran DD-RSH-CAM on two of the defect's structures and on the perfect cell, with the atoms held. Those are the states that were stable in r²SCAN or might become so, and the hybrid hasn't tested any other charge. The valence-band top is the perfect cell's highest level, moved by DD-RSH-CAM's own step from its k-point to the true top, and the gap of 1.6 eV is DD-RSH-CAM's by our DFT code. The step from the perfect cell's highest filled level to the valence-band top is 0.20 eV, by two DD-RSH-CAM runs in our DFT code on r²SCAN's structures: the perfect supercell at its one k-point, and the crystal's own cell on a k-mesh. Having only one k-point shifts that level, usually downwards through the exact exchange, and counting the step from it cancels that error. DD-RSH-CAM's share of exact exchange falls from 100% at short range to 10% at long range, which is the inverse of the crystal's electronic permittivity, and is half way between at 0.4 Å. In our tests DD-RSH-CAM gives Cu₂O its measured gap, but makes those of CuCl, CuBr and CuI 0.5 to 0.8 eV too wide.", "As the Fermi level rises through the gap, the defect's charge goes from +1 to −1. (+1/−1) lies 1.36 eV above the valence-band top and 0.23 eV below the conduction-band bottom. It takes more than one electron at once (negative U), and there the charge 0 lies 0.22 eV higher by a hydrogen-like estimate.", "Counting from the valence-band top, the study from r²SCAN's energies, in HSE06's gap of 1.2 eV, has (+1/−1) at 0.97 eV. That puts (+1/−1) 0.25 eV below HSE06's conduction-band bottom.", "At a charge of +1, it has 1 Ge at 1.83 Å and 1 Cd at 2.58 Å, where S had 1 Ge at 2.27 Å, 2 Cu at 2.29 Å and 1 Cd at 2.57 Å (of which 2 Cu are now 3.38 to 3.45 Å away), and lies 0.7 Å off the site, and 2 Cu atoms have moved 0.7 Å away from the defect's site. At a charge of −1, it has 1 Cu at 2.12 Å and 1 Cd at 2.14 Å, where S had 1 Ge at 2.27 Å, 2 Cu at 2.29 Å and 1 Cd at 2.57 Å (of which 1 Cu is now 3.17 Å away and 1 Ge is now 2.76 Å away), and lies 1.0 Å off the site.", "At a charge of +1, DD-RSH-CAM leaves a force of 0.8 eV/Å, net of any in the perfect cell, on an atom, so that state might gain up to some tenths of an eV by relaxing."]}, "run_times": {"this_property": ["Our DFT code, r²SCAN DFPT permittivity and Born charges with their ground state (8 atoms, 245 k-points, further k-points of its own for the field's response): 65 s on 16 vCPUs (AMD EPYC).", "Our DFT code, RPA@r²SCAN dielectric matrix at one q-point with its ground state (8 atoms, 4 k-points, 713 empty bands, 150 eV screening cutoff): 19 s on 16 vCPUs (Intel Xeon).", "Our DFT code, DD-RSH-CAM single point (8 atoms, 5×5×5 k-mesh): 2.4 min on 16 vCPUs (Intel Xeon).", "Our DFT code, DD-RSH-CAM's screened stand-in single point with band energies (8 atoms, 5×5×5 k-mesh, bands at 2 k-points): 2.1 min on 16 vCPUs (Intel Xeon).", "Our DFT code, r²SCAN single point (8 atoms, 4×4×4 k-mesh): 10 s on 4 vCPUs (Intel Xeon).", "Our DFT code, HSE06 single point with band energies (8 atoms, 5×5×5 k-mesh, bands at 2 k-points): 1.7 min on 16 vCPUs (Intel Xeon).", "Our DFT code, r²SCAN single point with band energies (8 atoms, 5×5×5 k-mesh, bands at 4 k-points): 13 s on 4 vCPUs (Intel Xeon).", "Our DFT code, r²SCAN DFPT permittivity and Born charges with their ground state (8 atoms, 4×4×4 k-mesh): 14 min on 4 vCPUs (Intel Xeon).", "Our DFT code, r²SCAN DFPT Γ-point phonons with their ground state (8 atoms, 4×4×4 k-mesh): 67 s on 16 vCPUs (Intel Xeon).", "pydefect, finite-size charge corrections, 13 runs: 2 to 4 s each on 4 vCPUs, summing to 30 s.", "Our DFT code, DD-RSH-CAM single point of the perfect supercell for the step to the valence-band top (48 atoms, 1 k-point): 16 s on 16 vCPUs (Intel Xeon).", "Our DFT code, DD-RSH-CAM single point with band edges for the step to the valence-band top (8 atoms, 125 k-points): 37 s on 16 vCPUs (Intel Xeon).", "Its runs, timed or not, include those on the perfect crystal, and the semilocal search for the defect's structures."]}}